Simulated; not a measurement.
{"formula": "CaPd2As2", "space_group": "I4/mmm", "property": "orbital make-up of the electronic states", "method": {"name": "r²SCAN, with Löwdin's projections of the states", "program": "our DFT code", "known_error": "In our tests on 61 crystals, our DFT code and VASP agreed within 0.05 eV on a centre and 1 point on a share nine times in ten, but another choice of orbitals often changes a share by 10 to 60% of itself, and typically moves a centre by 0.1 eV, or by 0.3 for an early metal's d and 0.7 for a metal's p."}, "notes": ["Our DFT code projects the states on free atoms' orbitals, made orthogonal by Löwdin's method, and our own script averages over energy, so counts and shares are approximate.", "A shell's centre is the mean energy of the middle 80% of its filled states, over all its element's atoms, and its marks are the means around their 10% and 90% points. Its count includes its share of the bonds, so a formally empty shell has one too.", "Energies are from the Fermi level, and states are counted down to −12 eV, or −17 for As 4s and As 4p. A shell may have gaps between its marks, so its centre is a mean and needn't be a level. Weight in a distant band can pull a mark far out, and the centre too.", "Densities of states are of both spins, and are converged to about 5%, except beside narrow peaks and in dips. Those at the Fermi level are averaged over about 0.1 eV, so beside a steep edge they take in its tail.", "The rest of the states lies in shells that aren't named, such as most elements' outer s, or in no orbital, as between the atoms. Most metals' empty p shells aren't projected on, so their neighbours' counts and shares take in part of that weight.", "The empty d shell of Ca is projected on for the shares, and not for the counts.", "The d shell of Ca is wide enough to take in part of the neighbours' states, so its weight at the Fermi level can be too high."], "values": {"filled_shells": {"Pd 4d": {"electrons_per_atom": 9.3, "centre_eV": -3.38, "lower_mark_eV": -5.3, "upper_mark_eV": -1.4}, "As 4s": {"electrons_per_atom": 1.7, "centre_eV": -11.8, "lower_mark_eV": -13.4, "upper_mark_eV": -5.3}, "As 4p": {"electrons_per_atom": 3.8, "centre_eV": -4.15, "lower_mark_eV": -6.6, "upper_mark_eV": -0.7}}, "states_at_the_fermi_level_per_eV_per_atom": 0.35, "mean_states_per_eV_per_atom_in_ranges_from_the_fermi_level": {"−1.5 to 0 eV": 0.56, "−0.3 to 0 eV": 0.38, "0 to 0.3 eV": 0.36, "0 to 1.5 eV": 0.28}, "shares_at_the_fermi_level_percent": {"As 4p": 40, "Pd 4d": 35, "Ca 3d": 12, "As 4s": 5, "the rest": 8}, "states_at_the_fermi_level_per_eV_per_atom_of_its_element": {"Ca 3d": 0.22, "Pd 4d": 0.31, "As 4s": 0.04, "As 4p": 0.35}}, "structure": {"cell": {"a": 4.305, "c": 10.213}, "sites": [["Ca", "2a", 0, 0, 0], ["Pd", "4d", 0, 0.5, 0.25], ["As", "4e", 0, 0, 0.38]], "relaxed_in": "r²SCAN", "starting_structure": "a calculated one from the Materials Project"}, "ground_state": {"method": "r²SCAN", "program": "our DFT code", "energy_above_hull_meV_per_atom": 15, "magnetic_order": "none"}, "notes_on_the_results": {"notes": ["Within 1.5 eV of the Fermi level the density of states, per eV and atom and averaged over about 0.1 eV, is highest (0.81) at −0.75 eV. It stays above half of that from −1.38 to −0.23 eV. Within 1.5 eV of the Fermi level it is lowest (0.21) at +0.90 eV."]}, "run_times": {"this_property": ["Our DFT code, r²SCAN single point with density of states, 2 runs (5 atoms, 9×9×9 k-mesh, 17×17×17 k-mesh for the density of states): 17 s each on 4 vCPUs (AMD EPYC).", "Of these, the runs added for the analysis of the shells used 68 vCPU-seconds.", "Of these, the runs added for the analysis of the Fermi level used 68 vCPU-seconds."]}}